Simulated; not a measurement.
{"formula": "CuAgSn", "space_group": "Immm", "property": "optical response and colour of a metal", "method": {"name": "r²SCAN", "program": "dft", "known_error": "In our tests on 21 metals, its reflectance near 633 nm missed the measured one by 4 percentage points in the median, but by 19 to 28 in copper, TiN and AuAl₂, and in an earlier test by 38 in VN."}, "notes": ["The spectrum is that of independent particles, without local fields or spin–orbit coupling. The free electrons' damping isn't calculated, but taken as 0.1 eV. The transitions between bands are smeared by 0.1 eV, and their lifetimes, which would smooth peaks and dips, are left out.", "A reflectance is a flat surface's at normal incidence, and the colour is that of its mirror reflection in daylight. They and ε are means over polarisations. The film is free-standing and has that mean ε, and the sunlight is AM1.5G. The sphere is far smaller than the wavelength, and a value for a range is a mean over photon energy.", "r²SCAN puts the filled d bands of Cu and Ag too high, so any transitions from them begin too low, in a true metal by some tenths of an eV.", "The lowest plasmon is taken as the first energy at which ε₁ rises through zero with an ε₂ under 2, or under 5 if that zero is sharp. The strongest peak of energy loss can lie far higher. Over 8 eV ε₁ often grazes zero, so the plasmon can be many eV wide, and another zero could have counted. Its energy hasn't been tested against measurement.", "The remaining notes are on the crystal's structure and ground state.", "r²SCAN puts grey tin, the reference for Sn, about 0.1 eV per atom too far below white tin, the metal (against the real difference in Mehl et al., arXiv:2010.07168). So a metal's formation energy can be about 0.1 eV too high for each Sn atom, as our fit to measured intermetallics also finds, with a wide scatter. That changes its energy above the hull only where elemental Sn is a competing phase."], "values": {"unscreened_plasma_energy_of_free_electrons_eV": 7.07, "least_unscreened_plasma_energy_over_polarisations_eV": 6.69, "polarisation_of_plasmon_and_onset": "along a", "lowest_plasmon_eV": 11.19, "interband_onset_eV": null, "reflectance_percent": {"450 nm": 60, "550 nm": 75, "633 nm": 83, "650 nm": 84}, "permittivity_at_633_nm": {"ε1": -21, "ε2": 9.8}, "interband_ε2": {"0.5 eV": 133, "0.75 eV": 79, "1 eV": 48, "1.25 eV": 34, "1.5 eV": 20, "2 eV": 8.6, "3 eV": 9.1, "5 eV": 4.9}, "plasmonic_quality_−ε1/ε2_at_633_nm": 2.1, "colour_CIELAB": {"L*": 89, "a*": 3, "b*": 12, "C*": 12}, "sunlight_absorbed_by_an_opaque_piece_percent": 21, "daylight_through_a_10_nm_film_percent": 34, "width_of_hyperbolic_range_eV": 0.0, "absorption_of_a_small_sphere_in_water_um2_per_um3": {"400 to 700 nm": 18, "700 to 1350 nm": 1.9}, "mean_interband_ε2_from_800_to_2500_nm": 56}, "structure": {"cell": {"a": 3.081, "b": 6.013, "c": 11.769}, "sites": [["Cu", "4g", 0, 0.2206, 0], ["Ag", "4i", 0, 0, 0.3759], ["Sn", "4j", 0.5, 0, 0.159]], "relaxed_in": "r²SCAN", "starting_structure": "a calculated one from the Alexandria database"}, "ground_state": {"method": "r²SCAN", "program": "dft", "energy_above_hull_meV_per_atom": 120, "magnetic_order": "none"}, "notes_on_the_results": {"notes": ["The free electrons' plasma energy is 7.07 eV (7.7 along a, 6.7 along b and 6.8 along c). The plasmon is given for light polarised along a, where the crystal conducts best. With the transitions between bands, the lowest plasmon lies at 11.19 eV, where that polarisation's ε₁ rises through zero and ε₂, with the free electrons' part, is 1.1.", "Up to 8 eV, the mean ε₂ of the transitions between bands has a local peak of 9.8 at 3.3 eV. For light polarised along a, the ε₂ of the transitions between bands is already over 1 at 0.3 eV, the lowest energy that is looked at, so no onset is given. A clear window, in which it stays under 1 just above the plasmon, is looked for only where the plasmon lies under 5 eV.", "At 633 nm, by axis, ε is −29 + 10i along a, −14 + 9.7i along b and −19 + 9.4i along c. Depending on the polarisation, it reflects 89% along a, 77% along b and 83% along c, a contrast of 12 points.", "The absorption of a small sphere of it in water has no strong, clear peak between 0.5 and 5 eV, but rises to 109 μm² per μm³ by 5 eV. The sphere's plasmon needs ε₁ near −3.5 and a small ε₂.", "From 2.77 eV to 2.92 eV, ε₁ is negative for one polarisation and positive for another. But to count as hyperbolic it has to be larger in size than ε₂ in both, and no such range is 0.05 eV wide. Within that stretch it comes nearest at 2.84 eV, where ε is −11 + 6.5i along a, 0.32 + 11i along b and −5.8 + 9.0i along c.", "The remaining notes are on the crystal's structure and ground state.", "The crystal's relaxation began in space group C2/m with 6 atoms in the primitive cell, and ended within 0.03 Å of the higher symmetry of space group Immm."]}, "run_times": {"this_property": ["r²SCAN single point with independent-particle optics (6 atoms, 640 k-points, 160-point k-mesh for the optics, 87 bands, k·p interpolation between the k-points): 1.9 min on 4 vCPUs (Intel Xeon)."]}}